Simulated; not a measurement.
{"formula": "Li2FeCrO4", "space_group": "P-1", "property": "magnetic ordering temperature, exchange couplings and magnons", "method": {"name": "r²SCAN linear response, with a classical Monte Carlo", "program": "The DFT code and UppASD 6.0.2"}, "notes": ["These values belong to the calculated collinear order, which may well not be the real one, and another order would have others.", "The spins are turned slightly, with all the electrons free to relax, and the energy is mapped on E = −Σ J e·e over pairs of unit vectors, so a positive J favours parallel spins.", "The response leaves out the U with which the crystal was relaxed.", "The model leaves out anisotropy, which can hold a collinear order against a small gain.", "The Curie–Weiss temperature is much rougher than an ordering temperature, and can have the wrong sign where couplings compete.", "A coupling's neighbours are the number of such pairs that an atom of its first site has, on average.", "An element's sites are numbered as they come in the structure.", "The remaining notes are on the crystal's structure and ground state.", "In our tests on oxides, the gap in r²SCAN with a U missed measured ones by 0.5 eV on average, and was about as often too wide as too narrow.", "r²SCAN+U can choose the wrong magnetic order, or give one to a crystal that really has none."], "caution": "Some of these results are doubtful; see the notes after them.", "structure": {"cell": {"a": 5.096, "b": 5.85, "c": 7.756, "alpha": 79.05, "beta": 77.45, "gamma": 73.29}, "sites": [["Li", "1a", 0, 0, 0], ["Li", "1c", 0, 0.5, 0], ["Li", "2i", 0.002, 0.6639, 0.3347], ["Li", "2i", 0.0023, 0.8318, 0.6679], ["Fe", "1f", 0.5, 0, 0.5], ["Fe", "2i", 0.4999, 0.8298, 0.1664], ["Cr", "1h", 0.5, 0.5, 0.5], ["Cr", "2i", 0.4999, 0.6689, 0.8333], ["O", "2i", 0.2692, 0.9939, 0.7498], ["O", "2i", 0.2696, 0.825, 0.4158], ["O", "2i", 0.2697, 0.1645, 0.083], ["O", "2i", 0.2735, 0.6564, 0.0783], ["O", "2i", 0.2742, 0.5003, 0.7449], ["O", "2i", 0.2738, 0.3329, 0.4121]], "relaxed_in": "r²SCAN+U (U = 2.5 eV on Fe and 1 eV on Cr)", "starting_structure": "a calculated one from the Materials Project"}, "values": {"curie_temperature_K": null, "mean_field_temperature_K": null, "curie_weiss_temperature_K": -228, "model_keeps_the_order": false, "magnon_bandwidth_meV": null, "mean_spins_with_what_they_induce_μB": {"Fe1": 4.9, "Fe2": 4.9, "Cr1": 2.9, "Cr2": 2.9}, "chief_couplings": [{"pair": "Fe2–Cr2", "distance_Å": 2.91, "neighbours": 2, "spins": "opposed", "J_meV": -17.6}, {"pair": "Fe2–Cr2", "distance_Å": 2.93, "neighbours": 1, "spins": "opposed", "J_meV": -14.6}, {"pair": "Fe2–Cr1", "distance_Å": 2.92, "neighbours": 1, "spins": "opposed", "J_meV": -18.0}, {"pair": "Fe1–Cr2", "distance_Å": 2.92, "neighbours": 2, "spins": "opposed", "J_meV": -16.0}, {"pair": "Fe1–Cr1", "distance_Å": 2.92, "neighbours": 2, "spins": "opposed", "J_meV": -14.8}, {"pair": "Cr1–Cr2", "distance_Å": 2.94, "neighbours": 2, "spins": "parallel", "J_meV": -7.5}, {"pair": "Fe2–Fe2", "distance_Å": 5.85, "neighbours": 3, "spins": "parallel", "J_meV": -1.4}, {"pair": "Fe2–Fe2", "distance_Å": 5.85, "neighbours": 1, "spins": "parallel", "J_meV": -0.4}, {"pair": "Cr2–Cr2", "distance_Å": 2.94, "neighbours": 1, "spins": "parallel", "J_meV": -6.6}]}, "ground_state": {"method": "r²SCAN+U", "program": "dft", "energy_above_hull_meV_per_atom": 12, "magnetic_order": "ferrimagnetic", "kind_of_order_is_decided_in_this_method": false}, "notes_on_the_results": {"notes": ["In this calculation it is an insulator. The moments on O1 (0.22 μB), O2 (0.23 μB) and O3 (0.23 μB) count as induced, and not as spins. Induced moments are by Hirshfeld's partitioning.", "All of one atom's couplings add up to: Fe1 +64.6, Fe2 +70.7, Cr1 +51.4, Cr2 +52.4 meV. In such a sum each counts as positive where it favours this order. The model fades them out between 7 and 14 Å, and each sum is of the faded ones, though the chief couplings are given whole. In the model, parallel spins lie 66 meV per spin above this order, with the structure held.", "Cooled in UppASD, the model ends in another collinear order, 0.39 meV per spin below this order. That gain is 1.3% of the cooled state's energy. In that state the Fe2–Cr1 pairs at 5.87 Å that are opposed in this order have a mean cosine of +0.20, and the Fe1–Cr2 pairs at 5.87 Å that are opposed in this order have a mean cosine of +0.20.", "In a classical Monte Carlo (UppASD) the cooled state orders at 105 K, against 240 K in mean field. Since that state isn't the collinear order that was calculated, neither of its temperatures is given as a value. In one direction its order has next to no stiffness, since its layers or chains are hardly coupled or since couplings cancel, and a lone layer or chain of such spins never quite orders. So the Monte Carlo's figure is only an estimate: the temperature at which the order spreads across the finite sample that was simulated, or across one of its layers. Whether and where the real crystal orders would depend on its anisotropy and on quantum fluctuations, which are left out. In a ferrimagnet the Curie–Weiss temperature describes only the susceptibility far above the transition, and says little about the transition itself.", "The response is on a k-mesh of 96 points, with a smearing of 0.05 eV.", "With the same couplings, quantum spins that all had one S would have mean-field and Curie–Weiss temperatures (S + 1)/S times as large as these classical ones. But the model's moments differ in size, and if the real spins do too, no such factor holds.", "For Cr, Mn, Fe and Ni, r²SCAN's couplings are usually too strong (judging by Alaei et al., arXiv:2504.15764). Classical spins order too low, which partly hides that in the temperature.", "The remaining notes are on the crystal's structure and ground state.", "The magnetic order is undecided, since the lowest states are too close to rank with confidence.", "The gap depends on the order: in r²SCAN+U and on the same k-points, another state, with opposed spins and no net moment, has a gap that is 0.09 eV wider."]}, "run_times": {"this_property": ["r²SCAN single point (24 atoms, 72 k-points, spin-polarised, light settings): 13 s on 16 vCPUs (Intel Xeon).", "r²SCAN single point with exchange couplings (24 atoms, 96 k-points, spin-polarised): 12 min on 16 vCPUs (Intel Xeon).", "UppASD, classical Heisenberg Monte Carlo temperature scan with the model's ground state (6 spins and 918 couplings per cell, supercells of some thousands of spins): 3.7 min on 2 vCPUs (AMD EPYC).", "Together these used 3.4 vCPU-hours."]}}